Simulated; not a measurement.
{"formula": "CaBiGa2O6", "space_group": "R3", "property": "orbital make-up of the electronic states", "method": {"name": "r²SCAN, with Löwdin's projections of the states", "program": "our DFT code", "known_error": "In our tests on 61 crystals, our DFT code and VASP agreed within 0.05 eV on a centre and 1 point on a share nine times in ten, but another choice of orbitals often changes a share by 10 to 60% of itself, and typically moves a centre by 0.1 eV, or by 0.3 for an early metal's d and 0.7 for a metal's p."}, "notes": ["Our DFT code projects the states on free atoms' orbitals, made orthogonal by Löwdin's method, and our own script averages over energy, so counts and shares are approximate.", "A shell's centre is the mean energy of the middle 80% of its filled states, over all its element's atoms, and its marks are the means around their 10% and 90% points. Its count includes its share of the bonds, so a formally empty shell has one too.", "What a shell has below the lowest energy that is counted, as in the 2s bands of N, O and F, is left out, so its count can be short.", "Energies are from the valence-band top, and states are counted down to −12 eV, or −17 for Bi 6s and Ga 4s. A shell may have gaps between its marks, so its centre is a mean and needn't be a level. Weight in a distant band can pull a mark far out, and the centre too.", "The shares of the highest filled and the lowest empty state are means over any states that are degenerate with them. Those within 0.3 eV can differ, since a flatter band nearby can outweigh that state.", "The rest of the states lies in shells that aren't named, such as most elements' outer s, or in no orbital, as between the atoms. Most metals' empty p shells aren't projected on, so their neighbours' counts and shares take in part of that weight.", "The empty d shell of Ca is projected on for the shares, and not for the counts.", "The d shell of Ca is wide enough to take in part of the neighbours' states, so its weight in the filled states can be too high.", "These states are calculated without spin–orbit coupling, which would split Bi 6p.", "The remaining notes are on the crystal's structure and ground state.", "r²SCAN can choose the wrong magnetic order, or give one to a crystal that really has none."], "caution": "The crystal's structure or ground state is in some doubt; see the notes after the results.", "values": {"filled_shells": {"Bi 6s": {"electrons_per_atom": 1.5, "centre_eV": -8.64, "lower_mark_eV": -9.6, "upper_mark_eV": -1.0}, "Bi 6p": {"electrons_per_atom": 1.3, "centre_eV": -4.0, "lower_mark_eV": -5.4, "upper_mark_eV": -2.0}, "Ga 4s": {"electrons_per_atom": 0.5, "centre_eV": -6.34, "lower_mark_eV": -7.9, "upper_mark_eV": -3.8}, "Ga 4p": {"electrons_per_atom": 0.8, "centre_eV": -4.16, "lower_mark_eV": -6.1, "upper_mark_eV": -2.3}, "O 2p": {"electrons_per_atom": 5.0, "centre_eV": -2.67, "lower_mark_eV": -5.7, "upper_mark_eV": -1.1}}, "shares_within_0.3_eV_of_the_valence_band_top_percent": {"O 2p": 73, "Bi 6s": 19, "Bi 6p": 4, "Ga 4p": 1, "Ca 3d": 1, "the rest": 3}, "shares_within_0.3_eV_of_the_conduction_band_bottom_percent": {"O 2p": 71, "Bi 6s": 17, "Bi 6p": 3, "Ga 4p": 2, "Ga 4s": 1, "Ca 3d": 1, "the rest": 5}, "shares_of_the_highest_filled_state_percent": {"O 2p": 74, "Bi 6s": 18, "Bi 6p": 4, "Ga 4p": 1, "Ca 3d": 1, "the rest": 2}, "shares_of_the_lowest_empty_state_percent": {"O 2p": 69, "Bi 6s": 14, "Bi 6p": 4, "Ga 4p": 3, "Ga 4s": 2, "the rest": 7}}, "structure": {"cell": {"a": 5.423, "c": 13.622}, "sites": [["Ca", "3a", 0, 0, 0], ["Bi", "3a", 0, 0, 0.4869], ["Ga", "3a", 0, 0, 0.2669], ["Ga", "3a", 0, 0, 0.7661], ["O", "9b", 0.0076, 0.4095, 0.5276], ["O", "9b", 0.019, 0.5914, 0.0328]], "relaxed_in": "r²SCAN", "starting_structure": "a calculated one from the Alexandria database"}, "ground_state": {"method": "r²SCAN", "program": "our DFT code", "energy_above_hull_meV_per_atom": 77, "magnetic_order": "antiferromagnetic"}, "notes_on_the_results": {"notes": ["The remaining notes are on the crystal's structure and ground state.", "In r²SCAN, a gap as narrow as this crystal's is often half the real one, or less.", "By the formula's charges, its Bi has a partly filled s shell, so in the real crystal those ions may split into two valences, and have no moments. In our tests the lowest forms of BaBiO₃, SrBiO₃ and BiO₂ had two Bi sites and no moments."]}, "run_times": {"this_property": ["Our DFT code, r²SCAN single point with density of states, 2 runs (20 atoms, 7×7×7 k-mesh, 12×12×12 k-mesh for the density of states, spin-polarised): 1.7 to 4.3 min each on 16 vCPUs.", "Of these, the runs added for the analysis of the shells (methods run: r²SCAN) used 27 vCPU-minutes.", "Of these, the runs added for the analysis of the band edges (methods run: r²SCAN) used 68 vCPU-minutes.", "A calculation may also rest on runs that weren't added for it."]}}